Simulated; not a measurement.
{"formula": "Ba4PdSeBr2", "space_group": "P2/m", "property": "relaxed structure and formation energy", "method": {"name": "r²SCAN+rVV10", "program": "dft", "known_error": "On compounds with a large volume per atom in our tests, it missed measured formation enthalpies by 0.06 eV per atom and volumes by 1.7% on average. Its competing phases and elements may have used any of our builds. Put on one zero, their energies agreed within 0.13 meV per atom in nine of ten, but about one magnetic run in fifty ended in another state."}, "notes": ["A learned potential took the relaxation's first steps, and DFT finished it. No distortion of lower symmetry was looked for, except any that an order of spins or orbitals brings, so the crystal may be unstable against one.", "The hull is built from a list of measured and predicted phases of these elements, in the same method. Most of those were relaxed by a learned potential and then loosely by DFT, which in a few left the potential's cell as it was.", "In our tests the cohesive energies of 22 transition metals missed by 0.4 eV per atom on average, and a compound carries its elements' errors in proportion.", "The states at the Fermi level are averaged over about 0.1 eV.", "A label such as Ba1 counts that element's sites, in the structure's order.", "Our list of phases has no other structure of this formula, so none was compared."], "caution": "Some of these results are doubtful; see the notes after them.", "structure": {"cell": {"a": 8.207, "b": 4.548, "c": 8.255, "beta": 108.4}, "sites": [["Ba", "2m", 0.2515, 0, 0.7701], ["Ba", "2n", 0.2277, 0.5, 0.2184], ["Pd", "1a", 0, 0, 0], ["Se", "1e", 0.5, 0.5, 0], ["Br", "1f", 0, 0.5, 0.5], ["Br", "1g", 0.5, 0, 0.5]], "relaxed_in": "r²SCAN+rVV10", "before_relaxation": {"source": "a calculated one from the Alexandria database", "space_group": "P2/m", "cell": {"a": 8.318, "b": 4.613, "c": 8.434, "beta": 106.52}, "sites": [["Ba", "2m", 0.2496, 0, 0.7824], ["Ba", "2n", 0.2323, 0.5, 0.2204], ["Pd", "1a", 0, 0, 0], ["Se", "1e", 0.5, 0.5, 0], ["Br", "1f", 0, 0.5, 0.5], ["Br", "1g", 0.5, 0, 0.5]]}}, "values": {"formation_energy_eV_per_atom": -1.678, "energy_above_hull_meV_per_atom": 44, "cohesive_energy_eV_per_atom": 4.05, "band_gap_eV": 0.0, "states_at_fermi_level_per_eV_per_atom": 0.53, "unenhanced_sommerfeld_coefficient_mJ_per_K2_per_mol_of_atoms": 1.25, "density_g_per_cm3": 5.08, "volume_Å3_per_atom": 36.54, "magnetic_order": "ferromagnetic", "kind_of_order_is_decided_in_this_method": false, "net_moment_μB_per_formula_unit": 1.52, "dimensions_of_bonding": 3, "is_polar": false, "nearest_neighbours_Å": {"Ba–Pd": 3.13, "Ba–Se": 3.24, "Ba–Br": 3.39}, "neighbours": {"Ba1": "1 Pd at 3.21 Å, 2 Se at 3.24 Å and 3 Br (2 at 3.39 and 1 at 3.46 Å)", "Ba2": "2 Pd at 3.13 Å, 1 Se at 3.28 Å and 3 Br (1 at 3.41 and 2 at 3.51 Å)", "Pd": "6 Ba (4 at 3.13 and 2 at 3.21 Å) [octahedron, angles 87 to 93°]", "Se": "6 Ba (4 at 3.24 and 2 at 3.28 Å)", "Br1": "6 Ba (4 at 3.39 and 2 at 3.41 Å)", "Br2": "6 Ba (2 at 3.46 and 4 at 3.51 Å)"}, "lowest_mixture_of_other_formulas": [{"formula": "Ba4Pd2Br", "space_group": "R-3m", "share_of_atoms": 0.396, "formation_energy_eV_per_atom": -0.909, "structure_is_from": "Alexandria"}, {"formula": "Ba6Se5Br", "space_group": "C2/m", "share_of_atoms": 0.3, "formation_energy_eV_per_atom": -2.335, "structure_is_from": "Alexandria"}, {"formula": "BaBr2", "space_group": "Pnma", "share_of_atoms": 0.253, "formation_energy_eV_per_atom": -2.556, "structure_is_from": "the Materials Project"}, {"formula": "Ba10Pd3", "space_group": "C2", "share_of_atoms": 0.051, "formation_energy_eV_per_atom": -0.3, "structure_is_from": "our own calculations"}], "energy_above_that_mixture_meV_per_atom": 44}, "notes_on_the_results": {"notes": ["Through its 2 Se and 3 Br, Ba1 shares edges with 8 Ba, and corners with 9 Ba (Ba–Se/Br–Ba 84 to 180°). Through its 1 Se and 3 Br, Ba2 shares edges with 5 Ba, and corners with 10 Ba (Ba–Se/Br–Ba 81 to 180°). That count leaves out Pd.", "The formation energy is relative to bcc Ba, fcc Pd (ferromagnetic in r²SCAN+rVV10, unlike the real metal; the moments lower that metal by about 10 meV per Pd atom), trigonal Se and solid Br₂.", "The magnetic order is undecided, since the lowest states are too close to rank with confidence. DFT often gives a metal weak moments that the real one lacks, so this one's may not be real."]}, "run_times": {"relaxation_and_ground_state": ["The learned potential PET-MAD, first guess at the structure, which DFT may not use (8 atoms): 12 s on 4 vCPUs (AMD EPYC).", "r²SCAN+rVV10 single point, 2 runs (8 atoms): 23 s (32 k-points, spin-polarised) and 23 s (120 k-points, light settings) on 4 vCPUs (Intel Xeon).", "r²SCAN+rVV10 single point, 8 runs (spin-polarised, light settings): from 5 s (8 atoms, 120 k-points) to 1.8 min (16 atoms, 4×4×4 k-mesh) on 16 vCPUs, summing to 3.3 min.", "r²SCAN+rVV10 relaxation, 4 runs (8 atoms): from 14 s (300 k-points, 6 steps) to 24 s (120 k-points, 8 steps) on 16 vCPUs, summing to 81 s.", "r²SCAN+rVV10 single point with band energies (8 atoms, 300 k-points, bands at 251 k-points, spin-polarised): 53 s on 16 vCPUs (Intel Xeon).", "Together these used 92 vCPU-minutes."]}}